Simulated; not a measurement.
{"formula": "GdO2", "space_group": "C2/m", "property": "electronic permittivity and Born charges", "method": {"name": "HSE06 perturbation theory, with the ions held, on the structure from r²SCAN, in its magnetic order", "program": "dft", "known_error": "In our tests of HSE06 on 15 magnetic insulators, beside four in which it gave no value or didn't finish, the electronic permittivity was typically 6% from the measured one, and no crystal's mean error was much over 10%, except in two compounds of Eu, whose values were 20 and 51% too high."}, "notes": ["The indices and the reflectance, at normal incidence, hold well below the gap and above the vibrations, and the polarisability is by Clausius and Mossotti's relation. A single permittivity is a mean over directions, and the single index and the reflectance follow from the mean electronic permittivity. The principal indices are listed lowest first, and the birefringence is their spread.", "Tensors have x along a and y in the plane of a and b, and a Born tensor is that of the atom at its site's listed position, with a row for each direction of the field. An element's sites are numbered in the structure's order.", "The structure's stability wasn't tested in HSE06.", "The remaining notes are on the crystal's structure and ground state.", "The gap in r²SCAN is typically 20 to 30% too narrow, by our tests.", "r²SCAN can choose the wrong magnetic order, or give one to a crystal that really has none."], "structure": {"cell": {"a": 6.587, "b": 3.901, "c": 6.342, "beta": 97.87}, "sites": [["Gd", "4i", 0.1968, 0, 0.2301], ["O", "4i", 0.1508, 0, 0.8576], ["O", "4i", 0.4182, 0, 0.5698]], "relaxed_in": "r²SCAN", "starting_structure": "a guess, made by putting other elements into another crystal's structure, and relaxing or resizing it with learned potentials"}, "values": {"electronic_permittivity": 3.83, "refractive_index": 1.96, "principal_refractive_indices": [1.921, 1.928, 2.02], "birefringence": 0.099, "reflectance_below_the_gap": 0.105, "electronic_polarisability_Å3_per_formula_unit": 4.68, "electronic_permittivity_tensor": [[3.98, 0, -0.17], [0, 3.69, 0], [-0.17, 0, 3.82]], "born_charges_e": [{"site": "Gd", "mean": 3.86, "tensor": [[3.87, 0, 0.13], [0, 3.89, 0], [0.19, 0, 3.82]]}, {"site": "O1", "mean": -2.48, "tensor": [[-2.58, 0, 0.1], [0, -2.56, 0], [0.04, 0, -2.3]]}, {"site": "O2", "mean": -1.38, "tensor": [[-1.29, 0, -0.23], [0, -1.33, 0], [-0.23, 0, -1.52]]}]}, "ground_state": {"method": "r²SCAN", "program": "dft", "energy_above_hull_meV_per_atom": 0, "magnetic_order": "antiferromagnetic"}, "run_times": {"this_property": ["HSE06 single point (6 atoms, 36 k-points, spin-polarised): 30 s on 16 vCPUs (AMD EPYC).", "HSE06 DFPT permittivity and Born charges with their ground state, 2 runs (6 atoms, spin-polarised): 3.1 min (36 k-points) and 6.8 min (147 k-points) on 16 vCPUs (AMD EPYC).", "Together these used 2.8 vCPU-hours."]}}